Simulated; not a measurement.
{"formula": "CoPO3F·3H2O", "space_group": "P-1", "property": "magnetic ground state among collinear orders", "method": {"name": "r²SCAN+U+rVV10 (U = 2.3 eV on Co)", "program": "dft", "known_error": "On oxides and halides with a U in our tests, it told rightly whether a magnet has a net moment or is an antiferromagnet in 158 of 184, missed measured ordered moments by 0.3 μB on average, and gave an order to 10 of 11 that really have none. Its competing phases and elements may have used one too. Put on one zero, their energies agreed within 0.13 meV per atom in nine of ten, but about one magnetic run in fifty ended in another state."}, "notes": ["The moments are spins alone, and a site's is that within a sphere whose radius is about 0.4 of its atom's shortest bond.", "A label such as Co1 counts that element's sites, in the structure's order.", "In our tests on oxides, the gap in r²SCAN with a U missed measured ones by 0.5 eV on average, and was about as often too wide as too narrow."], "caution": "Some of these results are doubtful; see the notes after them.", "values": {"magnetic_order": "ferrimagnetic", "kind_of_order_is_decided_in_this_method": true, "net_moment_μB_per_formula_unit": 0.0, "site_moments_μB": {"Co1": 2.66, "Co2": -2.63}, "list_of_orders": [{"order": "spins opposed in all of the Co1–Co1 pairs at 4.74 Å, none of the Co1–Co2 pairs at 5.24 Å and all of the Co1–Co1 pairs at 5.57 Å", "energy_meV_per_magnetic_atom": -1.0}, {"order": "spins opposed in none of the Co1–Co1 pairs at 4.74 Å, all of the Co1–Co2 pairs at 5.24 Å and all of the Co1–Co1 pairs at 5.57 Å", "energy_meV_per_magnetic_atom": -1.0}, {"order": "spins opposed in all of the Co1–Co1 pairs at 4.74 Å, none of the Co1–Co2 pairs at 5.24 Å and none of the Co1–Co1 pairs at 5.57 Å", "energy_meV_per_magnetic_atom": -0.7}, {"order": "the ground state's order (spins opposed in none of the Co1–Co1 pairs at 4.74 Å, all of the Co1–Co2 pairs at 5.24 Å and none of the Co1–Co1 pairs at 5.57 Å)", "energy_meV_per_magnetic_atom": -0.7}, {"order": "parallel spins", "energy_meV_per_magnetic_atom": 0}]}, "structure": {"cell": {"a": 4.742, "b": 5.565, "c": 10.159, "alpha": 96.27, "beta": 99.59, "gamma": 92.11}, "sites": [["Co", "1a", 0, 0, 0], ["Co", "1f", 0.5, 0, 0.5], ["H", "2i", 0.0082, 0.7567, 0.3978], ["H", "2i", 0.0299, 0.1952, 0.3833], ["H", "2i", 0.1425, 0.5378, 0.9018], ["H", "2i", 0.2335, 0.5535, 0.4208], ["H", "2i", 0.2548, 0.1773, 0.2864], ["H", "2i", 0.3623, 0.746, 0.8882], ["P", "2i", 0.4332, 0.173, 0.8068], ["O", "2i", 0.1606, 0.7109, 0.8909], ["O", "2i", 0.1922, 0.7195, 0.4517], ["O", "2i", 0.2212, 0.2335, 0.8992], ["O", "2i", 0.2313, 0.2292, 0.3802], ["O", "2i", 0.2959, 0.121, 0.6592], ["O", "2i", 0.3631, 0.02, 0.1511], ["F", "2i", 0.3756, 0.5859, 0.1836]], "relaxed_in": "r²SCAN+U+rVV10 (U = 2.3 eV on Co)", "starting_structure": "a calculated one from the Materials Project"}, "ground_state": {"method": "r²SCAN+U+rVV10", "program": "dft", "energy_above_hull_meV_per_atom": 3}, "notes_on_the_results": {"notes": ["By their coarse meshes of k-points, the list's energies can be several meV off.", "Its opposed Co moments are equal, as in an antiferromagnet, and it counts as ferrimagnetic only because no symmetry relates their sites. Spins are parallel out to 4.74 Å, and opposed in all of the Co1–Co2 pairs at 5.24 Å and in none of the Co1–Co1 pairs at 5.57 Å.", "No state is clearly lower than this one, of those found from 13 collinear starts. The list's distances and energies, per Co, are from rougher runs with fewer k-points, on the structure relaxed from parallel spins. With the full k-points, and relaxed only where that promised a gain, this state lies 0.7 meV per Co below parallel spins. Relaxing this order promised next to no gain, so its structure is the one to which the parallel start relaxed. The list leaves out further states, from −0.6 up.", "The electrons with a U may settle in several states, and this is the lowest that a search found in this cell."]}}